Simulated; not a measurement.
{"material": "Ti₃AlC₂ on CdS(0001)", "family": "metallic compounds on III–V and II–VI semiconductors", "design": {"semiconductor": "CdS", "face": "(0001)", "contact": "Ti3AlC2"}, "name": "Ti₃AlC₂ on CdS(0001)", "semiconductor": "CdS", "semiconductor_face": "(0001)", "contact": "Ti3AlC2", "contact_structure": "MAX phase", "contact_space_group": "P6_3/mmc", "spin": "none, so any magnetic order is left out", "terminating_element": null, "segregated_element": null, "method": "Periodic cells of alternating semiconductor and contact, each with two interfaces and its own orientation of the contact, which takes the strain. The learned potential PET-MAD chose each cell's endings and arrangement. Our DFT code then relaxed all but the semiconductor's middle in r²SCAN (PAW, 480 eV). A barrier joins r²SCAN's Fermi level to the bulk's HSE06 band edges through the electrostatic potential in that middle, with spin–orbit coupling in the valence edge. It is the named face's, and the interface energy is the mean of that face's and the opposite one's. The interface energy is against the bulk semiconductor and the strained contact, whose strain energy is the learned potential's, at the chemical potentials given, which are in the middle of any range that is left free, and against the pure element for any added atoms. That with no reservoir has each cell at the potentials that favour it least, of those that the two crystals allow. A relaxation has settled once its forces are under 0.12 eV/Å and the next step promises under 0.03 eV, or once they are under 0.35 eV/Å and two steps have gained under 0.03 eV.", "check_against_measurements": {"summary": "This method failed its comparison with measurements on such contacts. Against 47 published barriers of cleanly laid contacts on III–V crystals, nearly all pure metals and two on an antimony-covered face, it was 0.30 eV off (root mean square), and 0.19 eV too low on average. The difference between two contacts on one crystal was 0.22 eV off, which is worse than the 0.17 eV of predicting none, though the difference between two semiconductors under one metal did beat that. These compounds, the ordered alloys and interface energies are unchecked. So these values are this method's, and aren't known to be a real contact's.", "properties": {}}, "notes": ["on this polar face the barrier is rough, as the potential's slope in the semiconductor's middle is followed in a straight line to the face", "every interface is clean and at 0 K; the search lets the outer 3 to 4 Å of each crystal mix, which for a reactive metal can take up most or all of the contact, as that may be only 11 Å thick", "the search is short and can miss the lowest arrangement, and the barriers have no image lowering or band bending", "the k-mesh is shifted to leave out the zone's centre, so states at a band's very edge aren't sampled; a negative barrier means that the Fermi level lies in the band, and its size is rough", "VASP supplied the band edges' small steps from the k-mesh to the true extrema, and the spin–orbit shift", "the search could add or remove outer atoms, so the element that meets the contact needn't be the one that usually ends this face", "the comparison with measurements above has no II–VI crystal; in a separate one, electron barriers on ZnS, ZnTe and CdTe were nearly 0.4 eV too low"], "caution": "Some of these results are doubtful; see the notes after them.", "electron_barrier_eV": 0.18, "hole_barrier_eV": 1.98, "hse06_band_gap_eV": 2.16, "interface_energy_J_per_m2": -2.33, "interface_energy_with_no_reservoir_J_per_m2": 0.15, "values_are": "means over the cells", "cells_without_a_result": 0, "barrier_standard_error_eV": 0.14, "barrier_standard_error_is": "from the 0.14 eV by which such a contact's cells usually scatter", "chemical_potentials_against_the_elements_eV": {"Cd": -0.81, "S": -0.81, "Ti": -0.62, "Al": -1.86, "C": -0.93}, "cells": [{"contact_face": "(0001)", "contact_strains_percent": [2.7, 2.7], "area_angstrom2": 60.2, "formula": "C42Al14Cd27S34Ti63", "electron_barrier_eV": 0.18, "hole_barrier_eV": 1.98, "interface_energy_J_per_m2": -2.33, "rough_electron_barrier_at_the_opposite_face_eV": 0.74, "k_mesh": [4, 4, 1], "largest_force_eV_per_angstrom": 0.092, "relaxation_settled": true, "thickest_mixed_layer_angstrom": 0.0, "contact_atoms": 119, "contact_atoms_over_3.6_angstrom_from_the_semiconductors": 91, "structure_from_the_learned_potential": {"lattice_angstrom": [[8.341, 0.0, 0.0], [-4.17, 7.223, 0.0], [5.501, -2.684, 50.016]], "species": ["Ti", "Ti", "Ti", "Ti", "Ti", "Ti", "Ti", "C", "C", "C", "C", "C", "C", "C", "Ti", "Ti", "Ti", "Ti", "Ti", "Ti", "Ti", "S", "S", "S", "S", "S", "Cd", "Cd", "Cd", "S", "S", "S", "S", "Cd", "Cd", "Cd", "Cd", "S", "S", "S", "S", "Cd", "Cd", "Cd", "Cd", "S", "S", "S", "S", "Cd", "Cd", "Cd", "Cd", "S", "S", "S", "S", "Cd", "Cd", "Cd", "Cd", "S", "S", "S", "S", "Cd", "Cd", "Cd", "Cd", "S", "S", "S", "S", "Cd", "Cd", "Cd", "Cd", "S", "S", "S", "S", "S", "Ti", "Ti", "Ti", "Ti", "Ti", "Ti", "Ti", "C", "C", "C", "C", "C", "C", "C", "Ti", "Ti", "Ti", "Ti", "Ti", "Ti", "Ti", "C", "C", "C", "C", "C", "C", "C", "Ti", "Ti", "Ti", "Ti", "Ti", "Ti", "Ti", "Al", "Al", "Al", "Al", "Al", "Al", "Al", "Ti", "Ti", "Ti", "Ti", "Ti", "Ti", "Ti", "C", "C", "C", "C", "C", "C", "C", "Ti", "Ti", "Ti", "Ti", "Ti", "Ti", "Ti", "C", "C", "C", "C", "C", "C", "C", "Ti", "Ti", "Ti", "Ti", "Ti", "Ti", "Ti", "Al", "Al", "Al", "Al", "Al", "Al", "Al", "Ti", "Ti", "Ti", "Ti", "Ti", "Ti", "Ti", "C", "C", "C", "C", "C", "C", "C"], "cartesian_positions_angstrom": [[5.811, 1.3, -16.305], [0.467, 2.339, -16.306], [2.851, 0.262, -16.296], [4.036, 6.465, -16.294], [1.059, 5.414, -16.295], [3.438, 3.35, -16.294], [-1.916, 4.397, -16.289], [7.608, 0.95, -15.044], [-2.516, 6.113, -15.031], [-0.129, 4.051, -15.026], [2.853, 5.086, -15.025], [2.261, 1.986, -15.022], [5.219, 3.019, -15.024], [0.458, 7.135, -15.009], [4.61, 4.732, -13.979], [-1.309, 2.614, -13.968], [1.11, 0.639, -13.955], [2.206, 6.819, -13.924], [1.655, 3.722, -13.9], [-0.735, 5.784, -13.899], [4.041, 1.629, -13.852], [5.869, 1.3, -12.282], [0.391, 2.287, -12.28], [2.756, 0.207, -12.272], [3.608, 3.425, -12.268], [1.042, 5.474, -12.265], [-1.972, 4.185, -11.556], [4.043, 6.75, -11.545], [1.712, 3.654, -10.608], [-2.044, 3.698, -9.062], [4.17, 7.135, -9.044], [0.018, 7.245, -9.037], [2.08, 3.595, -8.296], [4.319, 2.308, -8.075], [-1.977, 6.102, -8.059], [-0.141, 2.286, -8.053], [2.003, 6.184, -8.02], [2.085, 6.019, -5.5], [4.17, 2.408, -5.5], [-2.085, 6.019, -5.5], [0.0, 2.408, -5.5], [0.0, 0.0, -4.666], [-2.085, 3.612, -4.666], [4.17, 0.0, -4.666], [2.085, 3.612, -4.666], [0.0, 0.0, -2.112], [-2.085, 3.612, -2.112], [4.17, 0.0, -2.112], [2.085, 3.612, -2.112], [2.085, 6.019, -1.277], [4.17, 2.408, -1.277], [-2.085, 6.019, -1.277], [0.0, 2.408, -1.277], [2.085, 6.019, 1.277], [4.17, 2.408, 1.277], [-2.085, 6.019, 1.277], [0.0, 2.408, 1.277], [0.0, 0.0, 2.112], [-2.085, 3.612, 2.112], [4.17, 0.0, 2.112], [2.085, 3.612, 2.112], [0.0, 0.0, 4.666], [-2.085, 3.612, 4.666], [4.17, 0.0, 4.666], [2.085, 3.612, 4.666], [2.085, 6.019, 5.5], [4.17, 2.408, 5.5], [-2.085, 6.019, 5.5], [0.0, 2.408, 5.5], [0.004, 2.405, 8.019], [-2.048, 5.925, 8.074], [2.15, 6.092, 8.074], [4.078, 2.418, 8.075], [0.002, 7.218, 8.787], [2.031, 3.69, 8.858], [0.102, 0.007, 8.859], [6.218, 3.517, 8.857], [4.178, 4.813, 11.305], [0.744, 0.645, 11.323], [1.167, 3.922, 11.324], [6.456, 2.651, 11.324], [0.007, 7.215, 11.336], [0.009, 2.406, 12.883], [3.726, 6.518, 12.967], [-2.459, 4.351, 12.969], [2.929, 3.567, 12.97], [2.407, 0.36, 13.025], [5.378, 1.35, 13.025], [0.58, 5.503, 13.026], [7.158, 1.013, 14.033], [-0.599, 4.13, 14.034], [1.809, 2.068, 14.034], [-2.94, 6.182, 14.053], [4.755, 3.068, 14.055], [2.382, 5.184, 14.056], [0.009, 7.219, 14.177], [1.807, 6.874, 15.337], [-1.189, 5.835, 15.337], [6.579, 2.745, 15.336], [0.598, 0.7, 15.336], [1.19, 3.765, 15.336], [3.58, 1.726, 15.338], [4.18, 4.812, 15.352], [0.009, 2.403, 16.612], [2.984, 3.439, 16.618], [0.605, 5.493, 16.624], [2.387, 0.341, 16.624], [-2.376, 4.461, 16.618], [3.589, 6.531, 16.618], [5.375, 1.374, 16.624], [-0.588, 4.123, 17.662], [2.39, 5.155, 17.66], [0.009, 7.217, 17.661], [1.798, 2.058, 17.662], [-2.968, 6.187, 17.661], [7.157, 1.024, 17.662], [4.775, 3.087, 17.661], [1.2, 3.779, 19.935], [4.179, 4.812, 19.935], [1.795, 6.875, 19.935], [3.584, 1.715, 19.936], [-1.182, 5.845, 19.936], [0.604, 0.685, 19.935], [6.563, 2.748, 19.936], [-0.588, 4.125, 22.209], [2.391, 5.157, 22.209], [0.008, 7.221, 22.209], [1.796, 2.061, 22.209], [-2.971, 6.189, 22.209], [7.157, 1.029, 22.209], [4.774, 3.093, 22.209], [0.008, 2.404, 23.251], [2.987, 3.436, 23.251], [0.604, 5.5, 23.251], [2.392, 0.34, 23.251], [-2.375, 4.468, 23.251], [3.583, 6.532, 23.251], [5.37, 1.372, 23.251], [1.199, 3.781, 24.528], [4.178, 4.813, 24.528], [1.795, 6.877, 24.528], [3.582, 1.717, 24.528], [-1.184, 5.845, 24.528], [0.604, 0.685, 24.528], [6.561, 2.749, 24.528], [-0.588, 4.124, 25.807], [2.391, 5.156, 25.807], [0.008, 7.22, 25.807], [1.795, 2.06, 25.807], [-2.971, 6.188, 25.807], [7.157, 1.028, 25.807], [4.774, 3.092, 25.807], [0.007, 2.405, 26.849], [2.986, 3.436, 26.849], [0.603, 5.5, 26.849], [2.39, 0.341, 26.849], [-2.376, 4.468, 26.849], [3.582, 6.532, 26.849], [5.369, 1.373, 26.849], [1.199, 3.778, 29.124], [4.177, 4.808, 29.124], [1.793, 6.874, 29.124], [3.58, 1.717, 29.124], [-1.185, 5.843, 29.124], [0.603, 0.685, 29.124], [6.561, 2.747, 29.124], [0.006, 2.398, 31.398], [2.981, 3.426, 31.398], [0.6, 5.49, 31.396], [2.388, 0.336, 31.397], [-2.379, 4.458, 31.395], [3.579, 6.523, 31.394], [5.362, 1.365, 31.395], [-0.594, 4.117, 32.439], [2.39, 5.15, 32.436], [0.004, 7.211, 32.437], [1.791, 2.052, 32.44], [-2.974, 6.179, 32.437], [7.155, 1.021, 32.434], [4.772, 3.084, 32.44]]}, "structure_relaxed_in_r2scan": {"lattice_angstrom": [[8.341, 0.0, 0.0], [-4.17, 7.223, 0.0], [5.5, -2.68, 50.052]], "species": ["Ti", "Ti", "Ti", "Ti", "Ti", "Ti", "Ti", "C", "C", "C", "C", "C", "C", "C", "Ti", "Ti", "Ti", "Ti", "Ti", "Ti", "Ti", "S", "S", "S", "S", "S", "Cd", "Cd", "Cd", "S", "S", "S", "S", "Cd", "Cd", "Cd", "Cd", "S", "S", "S", "S", "Cd", "Cd", "Cd", "Cd", "S", "S", "S", "S", "Cd", "Cd", "Cd", "Cd", "S", "S", "S", "S", "Cd", "Cd", "Cd", "Cd", "S", "S", "S", "S", "Cd", "Cd", "Cd", "Cd", "S", "S", "S", "S", "Cd", "Cd", "Cd", "Cd", "S", "S", "S", "S", "S", "Ti", "Ti", "Ti", "Ti", "Ti", "Ti", "Ti", "C", "C", "C", "C", "C", "C", "C", "Ti", "Ti", "Ti", "Ti", "Ti", "Ti", "Ti", "C", "C", "C", "C", "C", "C", "C", "Ti", "Ti", "Ti", "Ti", "Ti", "Ti", "Ti", "Al", "Al", "Al", "Al", "Al", "Al", "Al", "Ti", "Ti", "Ti", "Ti", "Ti", "Ti", "Ti", "C", "C", "C", "C", "C", "C", "C", "Ti", "Ti", "Ti", "Ti", "Ti", "Ti", "Ti", "C", "C", "C", "C", "C", "C", "C", "Ti", "Ti", "Ti", "Ti", "Ti", "Ti", "Ti", "Al", "Al", "Al", "Al", "Al", "Al", "Al", "Ti", "Ti", "Ti", "Ti", "Ti", "Ti", "Ti", "C", "C", "C", "C", "C", "C", "C"], "cartesian_positions_angstrom": [[5.809, 1.297, -16.316], [0.478, 2.335, -16.312], [2.856, 0.27, -16.316], [4.036, 6.465, -16.298], [1.053, 5.423, -16.302], [3.432, 3.348, -16.305], [-1.903, 4.394, -16.292], [7.609, 0.959, -15.052], [-2.517, 6.111, -15.045], [-0.126, 4.048, -15.04], [2.858, 5.084, -15.046], [2.25, 1.981, -15.05], [5.218, 3.034, -15.046], [0.458, 7.134, -15.041], [4.612, 4.732, -13.994], [-1.304, 2.608, -13.985], [1.134, 0.624, -13.966], [2.205, 6.829, -13.952], [1.648, 3.738, -13.936], [-0.736, 5.806, -13.932], [4.051, 1.642, -13.905], [5.87, 1.296, -12.31], [0.393, 2.279, -12.304], [2.751, 0.201, -12.292], [3.625, 3.436, -12.292], [1.038, 5.472, -12.291], [-1.96, 4.18, -11.558], [4.01, 6.761, -11.542], [1.728, 3.638, -10.659], [-2.044, 3.693, -9.034], [4.168, 7.135, -9.012], [0.019, 7.248, -9.039], [2.078, 3.592, -8.326], [4.31, 2.31, -8.086], [-1.975, 6.103, -8.063], [-0.14, 2.29, -8.057], [1.998, 6.172, -8.027], [2.085, 6.019, -5.5], [4.17, 2.408, -5.5], [-2.085, 6.019, -5.5], [0.0, 2.408, -5.5], [0.0, 0.0, -4.666], [-2.085, 3.612, -4.666], [4.17, 0.0, -4.666], [2.085, 3.612, -4.666], [0.0, 0.0, -2.112], [-2.085, 3.612, -2.112], [4.17, 0.0, -2.112], [2.085, 3.612, -2.112], [2.085, 6.019, -1.277], [4.17, 2.408, -1.277], [-2.085, 6.019, -1.277], [0.0, 2.408, -1.277], [2.085, 6.019, 1.277], [4.17, 2.408, 1.277], [-2.085, 6.019, 1.277], [0.0, 2.408, 1.277], [0.0, 0.0, 2.112], [-2.085, 3.612, 2.112], [4.17, 0.0, 2.112], [2.085, 3.612, 2.112], [0.0, 0.0, 4.666], [-2.085, 3.612, 4.666], [4.17, 0.0, 4.666], [2.085, 3.612, 4.666], [2.085, 6.019, 5.5], [4.17, 2.408, 5.5], [-2.085, 6.019, 5.5], [0.0, 2.408, 5.5], [0.006, 2.407, 8.011], [-2.046, 5.917, 8.064], [2.157, 6.097, 8.063], [4.072, 2.426, 8.062], [0.004, 7.221, 8.783], [2.03, 3.697, 8.881], [0.114, 0.009, 8.874], [6.217, 3.508, 8.882], [4.179, 4.808, 11.318], [0.727, 0.636, 11.323], [1.177, 3.914, 11.325], [6.456, 2.664, 11.325], [0.009, 7.226, 11.324], [0.004, 2.403, 12.922], [3.724, 6.524, 12.981], [-2.457, 4.347, 12.984], [2.918, 3.565, 12.983], [2.404, 0.356, 13.024], [5.372, 1.35, 13.032], [0.574, 5.504, 13.033], [7.154, 1.02, 14.036], [-0.591, 4.132, 14.038], [1.81, 2.059, 14.034], [-2.954, 6.186, 14.054], [4.766, 3.079, 14.059], [2.382, 5.171, 14.055], [0.006, 7.218, 14.15], [1.807, 6.871, 15.326], [-1.19, 5.836, 15.326], [6.578, 2.743, 15.33], [0.602, 0.696, 15.331], [1.188, 3.768, 15.333], [3.577, 1.726, 15.325], [4.177, 4.807, 15.354], [0.008, 2.402, 16.602], [2.986, 3.435, 16.613], [0.605, 5.493, 16.623], [2.388, 0.338, 16.625], [-2.376, 4.461, 16.614], [3.585, 6.528, 16.614], [5.374, 1.37, 16.626], [-0.587, 4.119, 17.66], [2.394, 5.154, 17.661], [0.011, 7.216, 17.66], [1.799, 2.062, 17.66], [-2.965, 6.185, 17.661], [7.167, 1.021, 17.659], [4.78, 3.087, 17.662], [1.203, 3.787, 19.931], [4.179, 4.817, 19.929], [1.799, 6.874, 19.932], [3.585, 1.724, 19.929], [-1.183, 5.843, 19.931], [0.608, 0.692, 19.929], [6.568, 2.756, 19.93], [-0.583, 4.124, 22.204], [2.394, 5.156, 22.202], [0.011, 7.219, 22.201], [1.799, 2.06, 22.203], [-2.968, 6.188, 22.202], [7.161, 1.028, 22.202], [4.777, 3.091, 22.202], [0.007, 2.402, 23.248], [2.986, 3.434, 23.248], [0.603, 5.498, 23.248], [2.39, 0.338, 23.247], [-2.376, 4.466, 23.247], [3.582, 6.53, 23.248], [5.369, 1.37, 23.247], [1.199, 3.781, 24.533], [4.177, 4.812, 24.532], [1.794, 6.876, 24.532], [3.582, 1.716, 24.532], [-1.185, 5.845, 24.533], [0.602, 0.685, 24.533], [6.561, 2.748, 24.532], [-0.588, 4.128, 25.817], [2.39, 5.16, 25.817], [0.007, 7.223, 25.817], [1.794, 2.064, 25.817], [-2.971, 6.191, 25.817], [7.157, 1.032, 25.817], [4.774, 3.096, 25.816], [0.004, 2.406, 26.863], [2.982, 3.438, 26.862], [0.599, 5.502, 26.863], [2.386, 0.342, 26.864], [-2.38, 4.469, 26.863], [3.578, 6.533, 26.863], [5.366, 1.374, 26.863], [1.195, 3.776, 29.136], [4.17, 4.803, 29.134], [1.79, 6.87, 29.134], [3.578, 1.715, 29.136], [-1.193, 5.839, 29.136], [0.595, 0.682, 29.136], [6.555, 2.743, 29.137], [-0.0, 2.399, 31.403], [2.982, 3.429, 31.406], [0.597, 5.494, 31.401], [2.383, 0.338, 31.403], [-2.384, 4.458, 31.397], [3.576, 6.524, 31.395], [5.365, 1.367, 31.399], [-0.591, 4.124, 32.449], [2.387, 5.153, 32.452], [0.006, 7.218, 32.449], [1.793, 2.06, 32.447], [-2.972, 6.188, 32.452], [7.155, 1.027, 32.451], [4.77, 3.09, 32.458]]}}], "notes_on_the_results": {"notes": ["in cell 1 the two interfaces together are rich in the semiconductor's anions, as the search could choose among a face's endings and add atoms; a real contact with fewer to draw on could have another barrier", "a negative interface energy may mean that the two crystals gain by reacting, or may come from where a free chemical potential was put in its range. The barrier is that of the arrangements found, and another search could give a different one", "the search could add or remove atoms at the chemical potentials given, as if from a reservoir, and the interface energy includes what that gained; had the two crystals been their only source, with pure elements left over, the same cells would give 0.15 J/m², or less if those elements reacted in turn", "the calculated gap is 0.2 to 0.4 eV narrower than the measured one"]}, "run_times": ["structure search with the learned potential PET-MAD, 3 runs (180 to 332 atoms): 1,345 to 2,296 s each on 16 vCPUs (AMD EPYC).", "r²SCAN relaxation in our DFT code (180 atoms): 205 s on 16 vCPUs (AMD EPYC).", "r²SCAN single point in our DFT code (180 atoms): 1,293 s on 16 vCPUs (AMD EPYC)."]}